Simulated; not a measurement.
{"series": "dissociative adsorption, as the site changes (reaction: Si₃H₈(g) → Si₂H₅* + SiH₃*; crystal: Si; face: (110); cover of the other sites: H)", "what_changes": "the site", "about": "These values are gathered from the members' own records, and the series may have further members that aren't given here. A pair of members is compared in the methods that have both. The methods disagree on it if two put it in opposite orders, each by more than any stated margin, and it's otherwise too close to tell if one is within that margin. Signs are counted likewise. A percentage is null where the mean size is within the margin. Agreement between methods doesn't show that they're right.", "quantities": [{"quantity": "the barrier from the lowest earlier minimum on the surface to the saddle, in eV", "methods_and_checks": [{"for": ["at two bonded surface atoms (bare Si and bare Si)"], "about": "Plane-wave PAW DFT on slabs in the DFT code, with no zero-point terms. A learned potential proposed the structures, r²SCAN+rVV10 converged them, and any other method is a single point on those. This sort of step missed our check against measurements. Against 3 measured activation energies of hydrides' and HCl's sticking on Si(001) and Ge(001), with zero-point terms added and the lowest of our mechanisms for each, r²SCAN+rVV10 was off by 0.33 eV on average (98% of their mean size), and too low in each. On the same structures the error was 0.26 eV (77%) in HSE06-D3(BJ), 0.21 eV (62%) in rev-vdW-DF2, 0.19 eV (57%) in RPBE. An apparent activation energy of sticking is only a rough measure of the saddle's energy from the gas. RPBE has no dispersion term, so can put a state that dispersion binds, as it does a large adsorbed molecule, far too high. The methods' agreement is therefore also counted without it. A value “on a cluster” is a hybrid's on the slab, corrected to the named method on a cluster that is cut from it, and so isn't independent of that hybrid's."}, {"for": ["at two top atoms that face each other across a trough (bare Si and bare Si)"], "about": "Plane-wave PAW DFT on slabs in the DFT code, with no zero-point terms. A learned potential proposed the structures, r²SCAN+rVV10 converged them, and any other method is a single point on those. This sort of step missed our check against measurements. Against 3 measured activation energies of hydrides' and HCl's sticking on Si(001) and Ge(001), with zero-point terms added and the lowest of our mechanisms for each, r²SCAN+rVV10 was off by 0.33 eV on average (98% of their mean size), and too low in each. On the same structures the error was 0.26 eV (77%) in HSE06-D3(BJ), 0.21 eV (62%) in rev-vdW-DF2, 0.19 eV (57%) in RPBE. An apparent activation energy of sticking is only a rough measure of the saddle's energy from the gas. RPBE has no dispersion term, so can put a state that dispersion binds, as it does a large adsorbed molecule, far too high. The methods' agreement is therefore also counted without it."}], "members": [{"member": "at two bonded surface atoms (bare Si and bare Si)", "note": "Its own record lists a doubt.", "r²SCAN+rVV10": 0.41, "CCSD(T) on a cluster": 0.59, "HSE06-D3(BJ)": 0.43, "rev-vdW-DF2": 0.44, "RPBE": 0.47, "ωB97M-V on a cluster": 0.6}, {"member": "at two top atoms that face each other across a trough (bare Si and bare Si)", "r²SCAN+rVV10": 0.43, "HSE06-D3(BJ)": 0.51, "rev-vdW-DF2": 0.47, "RPBE": 0.45}], "agreement": {"margin": 0.03, "all methods but CCSD(T) on a cluster and RPBE and ωB97M-V on a cluster": {"on_each_member's_sign": {"agree": 2, "disagree": 0}, "on_each_pair's_order": {"agree": 0, "disagree": 0, "too_close_to_tell": 1}}, "all methods": {"on_each_member's_sign": {"agree": 2, "disagree": 0}, "on_each_pair's_order": {"agree": 0, "disagree": 0, "too_close_to_tell": 1}}, "HSE06-D3(BJ) against r²SCAN+rVV10": {"on_each_member's_sign": {"agree": 2, "disagree": 0}, "on_each_pair's_order": {"agree": 0, "disagree": 0, "too_close_to_tell": 1}, "mean_difference": 0.05, "mean_absolute_difference_as_percent_of_the_mean_size": 11.9, "mean_absolute_difference_in_changes_between_members_as_percent_of_their_mean_size": null}, "rev-vdW-DF2 against r²SCAN+rVV10": {"on_each_member's_sign": {"agree": 2, "disagree": 0}, "on_each_pair's_order": {"agree": 0, "disagree": 0, "too_close_to_tell": 1}, "mean_difference": 0.035, "mean_absolute_difference_as_percent_of_the_mean_size": 8.3, "mean_absolute_difference_in_changes_between_members_as_percent_of_their_mean_size": null}, "RPBE against r²SCAN+rVV10": {"on_each_member's_sign": {"agree": 2, "disagree": 0}, "on_each_pair's_order": {"agree": 0, "disagree": 0, "too_close_to_tell": 1}, "mean_difference": 0.04, "mean_absolute_difference_as_percent_of_the_mean_size": 9.5, "mean_absolute_difference_in_changes_between_members_as_percent_of_their_mean_size": null}}}, {"quantity": "the largest rise on the whole way from the reactants to the products, any desorption included, in eV", "methods_and_checks": [{"for": ["at two bonded surface atoms (bare Si and bare Si)"], "about": "Plane-wave PAW DFT on slabs in the DFT code, with no zero-point terms. A learned potential proposed the structures, r²SCAN+rVV10 converged them, and any other method is a single point on those. This sort of step missed our check against measurements. Against 3 measured activation energies of hydrides' and HCl's sticking on Si(001) and Ge(001), with zero-point terms added and the lowest of our mechanisms for each, r²SCAN+rVV10 was off by 0.33 eV on average (98% of their mean size), and too low in each. On the same structures the error was 0.26 eV (77%) in HSE06-D3(BJ), 0.21 eV (62%) in rev-vdW-DF2, 0.19 eV (57%) in RPBE. An apparent activation energy of sticking is only a rough measure of the saddle's energy from the gas. RPBE has no dispersion term, so can put a state that dispersion binds, as it does a large adsorbed molecule, far too high. The methods' agreement is therefore also counted without it. A value “on a cluster” is a hybrid's on the slab, corrected to the named method on a cluster that is cut from it, and so isn't independent of that hybrid's."}, {"for": ["at two top atoms that face each other across a trough (bare Si and bare Si)"], "about": "Plane-wave PAW DFT on slabs in the DFT code, with no zero-point terms. A learned potential proposed the structures, r²SCAN+rVV10 converged them, and any other method is a single point on those. This sort of step missed our check against measurements. Against 3 measured activation energies of hydrides' and HCl's sticking on Si(001) and Ge(001), with zero-point terms added and the lowest of our mechanisms for each, r²SCAN+rVV10 was off by 0.33 eV on average (98% of their mean size), and too low in each. On the same structures the error was 0.26 eV (77%) in HSE06-D3(BJ), 0.21 eV (62%) in rev-vdW-DF2, 0.19 eV (57%) in RPBE. An apparent activation energy of sticking is only a rough measure of the saddle's energy from the gas. RPBE has no dispersion term, so can put a state that dispersion binds, as it does a large adsorbed molecule, far too high. The methods' agreement is therefore also counted without it."}], "members": [{"member": "at two bonded surface atoms (bare Si and bare Si)", "note": "Its own record lists a doubt.", "r²SCAN+rVV10": 0.41, "CCSD(T) on a cluster": 0.59, "HSE06-D3(BJ)": 0.43, "rev-vdW-DF2": 0.44, "RPBE": 0.71, "ωB97M-V on a cluster": 0.6}, {"member": "at two top atoms that face each other across a trough (bare Si and bare Si)", "r²SCAN+rVV10": 0.43, "HSE06-D3(BJ)": 0.51, "rev-vdW-DF2": 0.47, "RPBE": 0.83}], "agreement": {"margin": 0.03, "all methods but CCSD(T) on a cluster and RPBE and ωB97M-V on a cluster": {"on_each_member's_sign": {"agree": 2, "disagree": 0}, "on_each_pair's_order": {"agree": 0, "disagree": 0, "too_close_to_tell": 1}}, "all methods": {"on_each_member's_sign": {"agree": 2, "disagree": 0}, "on_each_pair's_order": {"agree": 0, "disagree": 0, "too_close_to_tell": 1}}, "HSE06-D3(BJ) against r²SCAN+rVV10": {"on_each_member's_sign": {"agree": 2, "disagree": 0}, "on_each_pair's_order": {"agree": 0, "disagree": 0, "too_close_to_tell": 1}, "mean_difference": 0.05, "mean_absolute_difference_as_percent_of_the_mean_size": 11.9, "mean_absolute_difference_in_changes_between_members_as_percent_of_their_mean_size": null}, "rev-vdW-DF2 against r²SCAN+rVV10": {"on_each_member's_sign": {"agree": 2, "disagree": 0}, "on_each_pair's_order": {"agree": 0, "disagree": 0, "too_close_to_tell": 1}, "mean_difference": 0.035, "mean_absolute_difference_as_percent_of_the_mean_size": 8.3, "mean_absolute_difference_in_changes_between_members_as_percent_of_their_mean_size": null}, "RPBE against r²SCAN+rVV10": {"on_each_member's_sign": {"agree": 2, "disagree": 0}, "on_each_pair's_order": {"agree": 0, "disagree": 0, "too_close_to_tell": 1}, "mean_difference": 0.35, "mean_absolute_difference_as_percent_of_the_mean_size": 83.3, "mean_absolute_difference_in_changes_between_members_as_percent_of_their_mean_size": null}}}, {"quantity": "the saddle's energy from the gas, in eV", "methods_and_checks": [{"for": ["at two bonded surface atoms (bare Si and bare Si)"], "about": "Plane-wave PAW DFT on slabs in the DFT code, with no zero-point terms. A learned potential proposed the structures, r²SCAN+rVV10 converged them, and any other method is a single point on those. This sort of step missed our check against measurements. Against 3 measured activation energies of hydrides' and HCl's sticking on Si(001) and Ge(001), with zero-point terms added and the lowest of our mechanisms for each, r²SCAN+rVV10 was off by 0.33 eV on average (98% of their mean size), and too low in each. On the same structures the error was 0.26 eV (77%) in HSE06-D3(BJ), 0.21 eV (62%) in rev-vdW-DF2, 0.19 eV (57%) in RPBE. An apparent activation energy of sticking is only a rough measure of the saddle's energy from the gas. RPBE has no dispersion term, so can put a state that dispersion binds, as it does a large adsorbed molecule, far too high. The methods' agreement is therefore also counted without it. A value “on a cluster” is a hybrid's on the slab, corrected to the named method on a cluster that is cut from it, and so isn't independent of that hybrid's."}, {"for": ["at two top atoms that face each other across a trough (bare Si and bare Si)"], "about": "Plane-wave PAW DFT on slabs in the DFT code, with no zero-point terms. A learned potential proposed the structures, r²SCAN+rVV10 converged them, and any other method is a single point on those. This sort of step missed our check against measurements. Against 3 measured activation energies of hydrides' and HCl's sticking on Si(001) and Ge(001), with zero-point terms added and the lowest of our mechanisms for each, r²SCAN+rVV10 was off by 0.33 eV on average (98% of their mean size), and too low in each. On the same structures the error was 0.26 eV (77%) in HSE06-D3(BJ), 0.21 eV (62%) in rev-vdW-DF2, 0.19 eV (57%) in RPBE. An apparent activation energy of sticking is only a rough measure of the saddle's energy from the gas. RPBE has no dispersion term, so can put a state that dispersion binds, as it does a large adsorbed molecule, far too high. The methods' agreement is therefore also counted without it."}], "members": [{"member": "at two bonded surface atoms (bare Si and bare Si)", "note": "Its own record lists a doubt.", "r²SCAN+rVV10": -0.21, "CCSD(T) on a cluster": -0.07, "HSE06-D3(BJ)": -0.41, "rev-vdW-DF2": -0.16, "RPBE": 0.71, "ωB97M-V on a cluster": -0.12}, {"member": "at two top atoms that face each other across a trough (bare Si and bare Si)", "r²SCAN+rVV10": 0.08, "HSE06-D3(BJ)": -0.11, "rev-vdW-DF2": -0.09, "RPBE": 0.83}], "agreement": {"margin": 0.03, "all methods but CCSD(T) on a cluster and RPBE and ωB97M-V on a cluster": {"on_each_member's_sign": {"agree": 1, "disagree": 1}, "on_each_pair's_order": {"agree": 1, "disagree": 0}}, "all methods": {"on_each_member's_sign": {"agree": 0, "disagree": 2}, "on_each_pair's_order": {"agree": 1, "disagree": 0}}, "HSE06-D3(BJ) against r²SCAN+rVV10": {"on_each_member's_sign": {"agree": 1, "disagree": 1}, "on_each_pair's_order": {"agree": 1, "disagree": 0}, "mean_difference": -0.195, "mean_absolute_difference_as_percent_of_the_mean_size": 134.5, "mean_absolute_difference_in_changes_between_members_as_percent_of_their_mean_size": 3.4}, "rev-vdW-DF2 against r²SCAN+rVV10": {"on_each_member's_sign": {"agree": 1, "disagree": 1}, "on_each_pair's_order": {"agree": 1, "disagree": 0}, "mean_difference": -0.06, "mean_absolute_difference_as_percent_of_the_mean_size": 75.9, "mean_absolute_difference_in_changes_between_members_as_percent_of_their_mean_size": 75.9}, "RPBE against r²SCAN+rVV10": {"on_each_member's_sign": {"agree": 1, "disagree": 1}, "on_each_pair's_order": {"agree": 1, "disagree": 0}, "mean_difference": 0.835, "mean_absolute_difference_as_percent_of_the_mean_size": 575.9, "mean_absolute_difference_in_changes_between_members_as_percent_of_their_mean_size": 58.6}}}, {"quantity": "the adsorption energy, in eV", "methods_and_checks": [{"for": ["at two bonded surface atoms (bare Si and bare Si)"], "about": "Plane-wave PAW DFT on slabs in the DFT code, with no zero-point terms. A learned potential proposed the structures, r²SCAN+rVV10 converged them, and any other method is a single point on those. This sort of step missed our check against measurements. Against 3 measured activation energies of hydrides' and HCl's sticking on Si(001) and Ge(001), with zero-point terms added and the lowest of our mechanisms for each, r²SCAN+rVV10 was off by 0.33 eV on average (98% of their mean size), and too low in each. On the same structures the error was 0.26 eV (77%) in HSE06-D3(BJ), 0.21 eV (62%) in rev-vdW-DF2, 0.19 eV (57%) in RPBE. An apparent activation energy of sticking is only a rough measure of the saddle's energy from the gas. RPBE has no dispersion term, so can put a state that dispersion binds, as it does a large adsorbed molecule, far too high. The methods' agreement is therefore also counted without it. A value “on a cluster” is a hybrid's on the slab, corrected to the named method on a cluster that is cut from it, and so isn't independent of that hybrid's."}, {"for": ["at two top atoms that face each other across a trough (bare Si and bare Si)"], "about": "Plane-wave PAW DFT on slabs in the DFT code, with no zero-point terms. A learned potential proposed the structures, r²SCAN+rVV10 converged them, and any other method is a single point on those. This sort of step missed our check against measurements. Against 3 measured activation energies of hydrides' and HCl's sticking on Si(001) and Ge(001), with zero-point terms added and the lowest of our mechanisms for each, r²SCAN+rVV10 was off by 0.33 eV on average (98% of their mean size), and too low in each. On the same structures the error was 0.26 eV (77%) in HSE06-D3(BJ), 0.21 eV (62%) in rev-vdW-DF2, 0.19 eV (57%) in RPBE. An apparent activation energy of sticking is only a rough measure of the saddle's energy from the gas. RPBE has no dispersion term, so can put a state that dispersion binds, as it does a large adsorbed molecule, far too high. The methods' agreement is therefore also counted without it."}], "members": [{"member": "at two bonded surface atoms (bare Si and bare Si)", "note": "Its own record lists a doubt.", "r²SCAN+rVV10": -0.62, "CCSD(T) on a cluster": -0.65, "HSE06-D3(BJ)": -0.84, "rev-vdW-DF2": -0.61, "RPBE": 0.24, "ωB97M-V on a cluster": -0.73}, {"member": "at two top atoms that face each other across a trough (bare Si and bare Si)", "r²SCAN+rVV10": -0.35, "HSE06-D3(BJ)": -0.62, "rev-vdW-DF2": -0.55, "RPBE": 0.38}], "agreement": {"margin": 0.03, "all methods but CCSD(T) on a cluster and RPBE and ωB97M-V on a cluster": {"on_each_member's_sign": {"agree": 2, "disagree": 0}, "on_each_pair's_order": {"agree": 1, "disagree": 0}}, "all methods": {"on_each_member's_sign": {"agree": 0, "disagree": 2}, "on_each_pair's_order": {"agree": 1, "disagree": 0}}, "HSE06-D3(BJ) against r²SCAN+rVV10": {"on_each_member's_sign": {"agree": 2, "disagree": 0}, "on_each_pair's_order": {"agree": 1, "disagree": 0}, "mean_difference": -0.245, "mean_absolute_difference_as_percent_of_the_mean_size": 50.5, "mean_absolute_difference_in_changes_between_members_as_percent_of_their_mean_size": 18.5}, "rev-vdW-DF2 against r²SCAN+rVV10": {"on_each_member's_sign": {"agree": 2, "disagree": 0}, "on_each_pair's_order": {"agree": 1, "disagree": 0}, "mean_difference": -0.095, "mean_absolute_difference_as_percent_of_the_mean_size": 21.6, "mean_absolute_difference_in_changes_between_members_as_percent_of_their_mean_size": 77.8}, "RPBE against r²SCAN+rVV10": {"on_each_member's_sign": {"agree": 0, "disagree": 2}, "on_each_pair's_order": {"agree": 1, "disagree": 0}, "mean_difference": 0.795, "mean_absolute_difference_as_percent_of_the_mean_size": 163.9, "mean_absolute_difference_in_changes_between_members_as_percent_of_their_mean_size": 48.1}}}, {"quantity": "the reaction energy, in eV", "methods_and_checks": [{"for": ["at two bonded surface atoms (bare Si and bare Si)"], "about": "Plane-wave PAW DFT on slabs in the DFT code, with no zero-point terms. A learned potential proposed the structures, r²SCAN+rVV10 converged them, and any other method is a single point on those. This sort of step missed our check against measurements. Against 3 measured activation energies of hydrides' and HCl's sticking on Si(001) and Ge(001), with zero-point terms added and the lowest of our mechanisms for each, r²SCAN+rVV10 was off by 0.33 eV on average (98% of their mean size), and too low in each. On the same structures the error was 0.26 eV (77%) in HSE06-D3(BJ), 0.21 eV (62%) in rev-vdW-DF2, 0.19 eV (57%) in RPBE. An apparent activation energy of sticking is only a rough measure of the saddle's energy from the gas. RPBE has no dispersion term, so can put a state that dispersion binds, as it does a large adsorbed molecule, far too high. The methods' agreement is therefore also counted without it. A value “on a cluster” is a hybrid's on the slab, corrected to the named method on a cluster that is cut from it, and so isn't independent of that hybrid's."}, {"for": ["at two top atoms that face each other across a trough (bare Si and bare Si)"], "about": "Plane-wave PAW DFT on slabs in the DFT code, with no zero-point terms. A learned potential proposed the structures, r²SCAN+rVV10 converged them, and any other method is a single point on those. This sort of step missed our check against measurements. Against 3 measured activation energies of hydrides' and HCl's sticking on Si(001) and Ge(001), with zero-point terms added and the lowest of our mechanisms for each, r²SCAN+rVV10 was off by 0.33 eV on average (98% of their mean size), and too low in each. On the same structures the error was 0.26 eV (77%) in HSE06-D3(BJ), 0.21 eV (62%) in rev-vdW-DF2, 0.19 eV (57%) in RPBE. An apparent activation energy of sticking is only a rough measure of the saddle's energy from the gas. RPBE has no dispersion term, so can put a state that dispersion binds, as it does a large adsorbed molecule, far too high. The methods' agreement is therefore also counted without it."}], "members": [{"member": "at two bonded surface atoms (bare Si and bare Si)", "note": "Its own record lists a doubt.", "r²SCAN+rVV10": -2.63, "HSE06-D3(BJ)": -2.88, "rev-vdW-DF2": -2.42, "RPBE": -1.4}, {"member": "at two top atoms that face each other across a trough (bare Si and bare Si)", "r²SCAN+rVV10": -2.51, "HSE06-D3(BJ)": -2.82, "rev-vdW-DF2": -2.51, "RPBE": -1.48}], "agreement": {"margin": 0.03, "all methods but RPBE": {"on_each_member's_sign": {"agree": 2, "disagree": 0}, "on_each_pair's_order": {"agree": 0, "disagree": 1}}, "all methods": {"on_each_member's_sign": {"agree": 2, "disagree": 0}, "on_each_pair's_order": {"agree": 0, "disagree": 1}}, "HSE06-D3(BJ) against r²SCAN+rVV10": {"on_each_member's_sign": {"agree": 2, "disagree": 0}, "on_each_pair's_order": {"agree": 1, "disagree": 0}, "mean_difference": -0.28, "mean_absolute_difference_as_percent_of_the_mean_size": 10.9, "mean_absolute_difference_in_changes_between_members_as_percent_of_their_mean_size": 50.0}, "rev-vdW-DF2 against r²SCAN+rVV10": {"on_each_member's_sign": {"agree": 2, "disagree": 0}, "on_each_pair's_order": {"agree": 0, "disagree": 1}, "mean_difference": 0.105, "mean_absolute_difference_as_percent_of_the_mean_size": 4.1, "mean_absolute_difference_in_changes_between_members_as_percent_of_their_mean_size": 175.0}, "RPBE against r²SCAN+rVV10": {"on_each_member's_sign": {"agree": 2, "disagree": 0}, "on_each_pair's_order": {"agree": 0, "disagree": 1}, "mean_difference": 1.13, "mean_absolute_difference_as_percent_of_the_mean_size": 44.0, "mean_absolute_difference_in_changes_between_members_as_percent_of_their_mean_size": 166.7}}}]}